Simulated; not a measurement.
{"formula": "Mg2ZnTe3", "space_group": "Cc", "property": "point defect", "of": {"defect": "Zn on Te's site", "site": ["Te", "4a", 0.3824, 0.077, 0.1364]}, "method": {"name": "HSE06 supercell at one k-point, with the atoms held where r²SCAN+rVV10 left them after a search in PBEsol, and corrected for its size", "program": "VASP 6.6.1, with our DFT code for the band gap and the permittivities, and pydefect 0.10.1 for the correction", "known_error": "This sort of defect wasn't checked systematically, but donors' levels deeper than 0.1 eV were 0.3 eV from measured ones on average, and anion vacancies' 0.5 eV."}, "notes": ["Only the nearest neighbours are listed, so longer bonds may be left out.", "The remaining notes are on the crystal's structure and ground state.", "The gap in r²SCAN+rVV10 is typically 20 to 30% too narrow, by our tests.", "With spin–orbit coupling a gap in r²SCAN+rVV10 is usually too narrow, so it needn't be nearer the real one than the gap without."], "caution": "Some of these results are doubtful; see the notes after them.", "structure": {"cell": {"a": 7.737, "b": 13.444, "c": 7.714, "beta": 109.17}, "sites": [["Mg", "4a", 0, 0.0841, 0], ["Mg", "4a", 0.0006, 0.253, 0.5006], ["Zn", "4a", 0.0012, 0.4199, 0.0014], ["Te", "4a", 0.3633, 0.4159, 0.1189], ["Te", "4a", 0.3799, 0.2421, 0.6199], ["Te", "4a", 0.3824, 0.077, 0.1364]], "relaxed_in": "r²SCAN+rVV10", "starting_structure": "a calculated one from the Alexandria database"}, "values": {"host_band_gap_eV": 2.93, "stable_charges": [2, 1, 0, -1, -2], "transition_levels": [{"charges": "+2/+1", "above_valence_band_eV": 1.24, "below_conduction_band_eV": 1.68}, {"charges": "+1/0", "above_valence_band_eV": 1.35, "below_conduction_band_eV": 1.58}, {"charges": "0/-1", "above_valence_band_eV": 2.15, "below_conduction_band_eV": 0.78}, {"charges": "-1/-2", "above_valence_band_eV": 2.64, "below_conduction_band_eV": 0.29}]}, "ground_state": {"method": "r²SCAN+rVV10", "program": "our DFT code", "energy_above_hull_meV_per_atom": 14, "magnetic_order": "none"}, "notes_on_the_results": {"notes": ["Charges from +2 to −4 were calculated, in a supercell of 48 atoms whose images lie 11.8 Å apart. There, at one mean-value k-point, away from Γ, VASP relaxed 25 defect structures with PBEsol, and then, with r²SCAN+rVV10, the best at each charge that the defect held. A relaxation stops, often at its first step in the second functional, once it is predicted to gain under 4 meV more in the first or 8 meV in the second, and that gain is counted. One that runs out of steps may have up to 50 meV left. The size correction (after Kumagai and Oba) uses a static permittivity of 8.2. Of two sites it is on the one that is lowest at a charge of −4, by 0.61 eV in PBEsol. Its other charges were started only there, and on another site its levels may differ.", "VASP then ran HSE06 on five of the defect's structures and on the perfect cell, with the atoms held. Those are the states that were stable in r²SCAN or might become so, and the hybrid hasn't tested any other charge. The valence-band top is the perfect cell's highest level, moved by r²SCAN's step from its k-point to the true top, and the gap of 2.9 eV is HSE06's by our DFT code. These values leave out spin–orbit coupling, which narrows the ground state's gap by 0.25 eV.", "As the Fermi level rises through the gap, the defect's charge goes from +2 to +1, then 0, then −1, then −2. (+2/+1) lies 1.24 eV above the valence-band top and 1.68 eV below the conduction-band bottom. (+1/0) lies 1.35 eV above the valence-band top and 1.58 eV below the conduction-band bottom. (0/−1) lies 2.15 eV above the valence-band top and 0.78 eV below the conduction-band bottom. (−1/−2) lies 2.64 eV above the valence-band top and 0.29 eV below the conduction-band bottom.", "Counting from the valence-band top, the study from r²SCAN+rVV10's energies, in the same gap, has (+2/+1) at 1.05 eV; (+1/0) at 1.24 eV; (0/−1) at 2.05 eV; (−1/−2) at 2.64 eV.", "At a charge of −2, it has 2 Zn at 2.34 Å and 2 Mg at 2.68 Å, where Te had 2 Zn at 2.65 Å and 2 Mg at 2.79 Å, and lies 0.4 Å off the site, and 2 Mg atoms have moved 0.7 Å off their sites. At a charge of −1, with one unpaired electron and 61% of the atoms' spin on two Zn and one Mg, it has 2 Zn at 2.39 to 2.45 Å and 2 Mg at 2.71 to 2.74 Å, where Te had 2 Zn at 2.65 Å and 2 Mg at 2.79 Å, and lies 0.4 Å off the site, and one Zn atom has moved 0.9 Å off its site. At a charge of 0, it has 2 Zn at 2.44 Å and 2 Mg at 2.86 Å, where Te had 2 Zn at 2.65 Å and 2 Mg at 2.79 Å, and lies 0.4 Å off the site, and one Zn atom has moved 0.8 Å off its site. At a charge of +1, with one unpaired electron and 64% of the atoms' spin on three Zn, it has 2 Zn at 2.49 Å and 1 Mg at 3.22 Å, where Te had 2 Zn at 2.65 Å and 2 Mg at 2.79 Å (of which 1 Mg is now 3.88 Å away), and lies 0.7 Å off the site. At a charge of +2, it has 2 Zn at 2.81 to 2.85 Å, 1 Mg at 3.10 Å and 1 Te at 3.30 Å, where Te had 2 Zn at 2.65 Å and 2 Mg at 2.79 Å (of which 1 Mg is now 4.65 Å away), and lies 1.3 Å off the site.", "It didn't settle on every site, so a lower one may have been missed. That near the conduction-band bottom, and at so high a charge, (−1/−2) may not lie in the gap at all, given the error of the correction for the cell's size.", "The charge +1 is stable by only 0.06 eV, which is within this method's error, so it may not be stable at all. HSE06 often makes so wide a gap too narrow, by a few tenths of an eV or, in the widest, by over 2 eV, so levels may lie further from one edge or both than is given, and one just inside the true gap may be missed."]}, "run_times": {"this_property": ["Our DFT code, r²SCAN single point, 2 runs (12 atoms): 28 s (3×3×3 k-mesh) and 40 s (5×5×5 k-mesh) on 4 vCPUs.", "Our DFT code, r²SCAN single point with band energies, 3 runs (12 atoms): from 17 s (4×4×4 k-mesh, bands at 4 k-points) to 2.6 min (3×3×3 k-mesh, bands at 80 k-points) on 4 vCPUs, summing to 3.2 min.", "Our DFT code, HSE06 single point with band energies (12 atoms, 3×3×3 k-mesh, bands at 3 k-points): 75 s on 16 vCPUs (AMD EPYC).", "Our DFT code, r²SCAN DFPT Γ-point phonons, permittivity and Born charges with their ground state (12 atoms, 36 k-points, further k-points of its own for the field's response): 8.8 min on 4 vCPUs (Intel Xeon Platinum 8259CL).", "pydefect, finite-size charge corrections, 38 runs: 2 to 6 s each on 4 vCPUs, summing to 93 s.", "Its runs, timed or not, include those on the perfect crystal, and the semilocal search for the defect's structures."]}}